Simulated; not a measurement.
{"formula": "C6H8CaO7", "space_group": "C2/m", "property": "refractive index and optical absorption", "method": {"name": "r²SCAN+rVV10 by independent particles, moved to HSE06's gap, without excitons, local fields, phonons or spin–orbit coupling", "program": "dft", "known_error": "In our tests on 54 crystals with direct gaps over 1.2 eV, it missed the refractive index measured below the gap by 3% on average, while Abbe numbers were about a quarter too high, and absorption near the edge was often only half the measured."}, "notes": ["Local fields, which are strong in a molecule or a molecular ion, would lower the index most along its bonds, and can halve the birefringence, though they hardly changed a carbonate's.", "The onsets share the error of HSE06's gap. In our tests on 150 semiconductors to which it gave 1 to 4 eV, HSE06 missed the measured gap by 0.3 eV on average, and was up to about 1 eV too narrow in ionic ones.", "The remaining notes are on the crystal's structure and ground state.", "The gap in r²SCAN+rVV10 is typically 20 to 30% too narrow, by our tests."], "caution": "Some of these results are doubtful; see the notes after them.", "values": {"refractive_index_at_long_wavelengths": 1.8, "electronic_permittivity": 3.22, "refractive_index_at_589_nm": 1.9, "refractive_index_at_589_nm_by_polarisation": {"at 10° from c": 1.63, "along b": 1.69, "at 28° from a": 2.31}, "birefringence_at_long_wavelengths": 0.532, "birefringence_at_589_nm": 0.688, "abbe_number": null, "onset_of_direct_absorption_at_1_per_μm_eV": 3.18, "onset_above_band_gap_eV": 0.87, "onset_of_direct_absorption_at_10_per_μm_eV": 3.24, "direct_absorption_at_589_nm_per_μm": 0, "efficiency_of_an_ideal_solar_cell_0.5_μm_thick_by_direct_absorption_percent": 4.0}, "structure": {"cell": {"a": 14.015, "b": 7.235, "c": 8.64, "beta": 107.43}, "sites": [["Ca", "4i", 0.2253, 0, 0.0886], ["H", "4g", 0, 0.1502, 0], ["H", "4h", 0, 0.1496, 0.5], ["H", "4i", 0.055, 0, 0.2539], ["H", "4i", 0.1626, 0, 0.3838], ["H", "8j", 0.1183, 0.1093, 0.7702], ["H", "8j", 0.2359, 0.1068, 0.6391], ["C", "4g", 0, 0.2992, 0], ["C", "4h", 0, 0.2994, 0.5], ["C", "8j", 0.0806, 0.3945, 0.6028], ["C", "8j", 0.0895, 0.3945, 0.0262], ["O", "4i", 0.098, 0, 0.8206], ["O", "4i", 0.1261, 0, 0.2669], ["O", "4i", 0.2449, 0, 0.577], ["O", "8j", 0.1553, 0.3183, 0.7023], ["O", "8j", 0.1739, 0.3194, 0.0486]], "relaxed_in": "r²SCAN+rVV10", "starting_structure": "a measured one from the Crystallography Open Database"}, "ground_state": {"method": "r²SCAN+rVV10", "program": "dft", "energy_above_hull_meV_per_atom": 164, "magnetic_order": "none"}, "notes_on_the_results": {"notes": ["Every transition is moved up by 0.74 eV, which makes the least direct gap 2.31 eV, as in HSE06. That is also its band gap.", "The transition across r²SCAN+rVV10's least direct gap, at Γ, is forbidden or nearly so: its Kane energy 2|p|²/m is under 0.01 eV. The first transition at that point whose mean Kane energy is 1 eV or more lies 1.36 eV higher.", "Direct absorption that is under 1 per μm, but can still matter in a thick piece, begins at the least direct gap of 2.31 eV.", "Some polarisation reaches 1 per μm at 2.73 eV, but from 2.78 to 3.16 eV none does, and only at 4.66 eV do they all. The first polarisation lies nearly perpendicular to the bc plane and the last along b, 90° apart. In between, the strongest absorption falls back to 0.17 per μm, at 2.82 eV.", "Up to 9 eV, the mean ε₂, smoothed, has peaks of 9.4 at 3.7 eV, 6.6 at 6.3 eV and 1.0 at 8.7 eV.", "The mean index rises by 0.1150 from 656 to 486 nm, for an Abbe number of 7.9, which doesn't count, since the crystal absorbs at or near those wavelengths.", "Sunlight (AM1.5G) offers 8.8 mA/cm² above the band gap of 2.31 eV, of which a film 500 nm thick on a mirror, with no reflection at its front, absorbs 2.2. With only the radiative loss of a perfect absorber with that gap, a film's efficiency would be 4.0%.", "A weaker band lies below the main absorption, and the onset at 1 per μm may be either's."]}, "run_times": {"this_property": ["HSE06 single point with band energies (44 atoms, 30 k-points, bands at 4 k-points): 43 s on 16 vCPUs (AMD EPYC).", "r²SCAN+rVV10 single point with independent-particle optics, 2 runs (44 atoms, 48 k-points): 21 s (1 k-point for the optics, 67 empty bands) and 10 min (114 empty bands) on 16 vCPUs (AMD EPYC).", "Together these used 3.0 vCPU-hours."]}}